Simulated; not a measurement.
{"formula": "KPb2(CO3)2F", "space_group": "P6_3/mmc", "property": "band gap under pressure", "method": {"name": "r²SCAN+rVV10, from cells of slightly less and more volume with the shape and atoms relaxed, at 0 K", "program": "dft", "known_error": "In our tests of r²SCAN on nine mostly stiff crystals without moments, the gap's dE/d ln V was on average 1.0 eV from the measured one and its dE/dP 7 meV per GPa, though a soft crystal's error per GPa can be many times that."}, "notes": ["Its molecules, chains or layers are only weakly bound to one another, so the modulus, and any slope per GPa, is rough.", "The slopes leave out spin–orbit coupling, which can change them.", "The remaining notes are on the crystal's structure and ground state.", "The gap in r²SCAN+rVV10 is typically 20 to 30% too narrow, by our tests.", "With spin–orbit coupling a gap in r²SCAN+rVV10 is usually too narrow, so it needn't be nearer the real one than the gap without."], "caution": "Some of these results are doubtful; see the notes after them.", "structure": {"cell": {"a": 5.272, "c": 13.755}, "sites": [["K", "2c", "1/3", "2/3", 0.25], ["Pb", "4f", "1/3", "2/3", 0.5803], ["C", "4e", 0, 0, 0.1057], ["O", "12k", 0.141, 0.282, 0.1052], ["F", "2d", "1/3", "2/3", 0.75]], "relaxed_in": "r²SCAN+rVV10", "starting_structure": "a measured one from the Crystallography Open Database"}, "values": {"gap_slope_with_pressure_meV_per_GPa": 11.6, "gap_slope_with_log_volume_eV": -0.65, "least_direct_gap_slope_with_log_volume_eV": -4.22, "hydrostatic_bulk_modulus_GPa": 56.4}, "ground_state": {"method": "r²SCAN+rVV10", "program": "dft", "energy_above_hull_meV_per_atom": 0, "band_gap_eV": 3.69, "band_gap_with_spin_orbit_eV": 3.36, "magnetic_order": "none"}, "notes_on_the_results": {"notes": ["With 2% less and more volume (steps of 0.02 in ln V), and the shape and atoms relaxed, the pressure changes by +1.20 and −1.05 GPa, which is a bulk modulus of 56.4 GPa. Each 1% of volume changes a by 0.21% and c by 0.58%.", "The r²SCAN+rVV10 gap changes by +12 meV when squeezed and by −14 meV when stretched, so dE/d ln V is −0.65 eV and dE/dP is 11.6 meV per GPa.", "The least direct gap changes by +85 meV when squeezed and by −84 meV when stretched, so its dE/d ln V is −4.22 eV and its dE/dP is 74.9 meV per GPa.", "A slope of under 1 eV in the volume is within the method's error, so even its sign is unsure."]}, "run_times": {"this_property": ["r²SCAN+rVV10 relaxation in a fixed cell, 5 runs (24 atoms, 147 k-points): from 9 s (1 step) to 22 s (4 steps) on 16 vCPUs (AMD EPYC), summing to 79 s.", "r²SCAN+rVV10 single point with band energies, 3 runs (24 atoms, 50 k-points, bands at 28 k-points): 9 to 12 s each on 16 vCPUs (AMD EPYC), summing to 31 s.", "Together these used 29 vCPU-minutes."]}}